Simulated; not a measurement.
{"title": "On fluorinated rutile SnO₂(110), with 9.3 F per nm², one Sn atom takes 1 CH₃CN", "sort": "ligand addition", "process": "A model of a step in thermal atomic layer etching. Materials and reagents are varied systematically, so this pair needn't be a known or workable etch.", "surface": "fluorinated rutile SnO₂(110), with 9.3 F per nm². The reacting atom is one of the top Sn atoms, chosen for its bonds to F. It starts with 5 O and 1 F as neighbours, of which 1 F is terminal.", "notation": "Each energy is that of its equation's right side less the left, so it's negative where energy is released. What isn't in square brackets is a gas.", "series": [{"series": "On fluorides and fluorinated surfaces, a metal atom takes 1 CH₃CN", "what_changes": "the surface", "here": "fluorinated rutile SnO₂(110), with 9.3 F per nm²"}, {"series": "On fluorinated rutile SnO₂(110), with 9.3 F per nm², one Sn atom takes 1 of a neutral base", "what_changes": "the ligand", "here": "CH₃CN"}, {"series": "On fluorinated rutile SnO₂(110), with 9.3 F per nm², one Sn atom takes one CH₃CN after another", "what_changes": "their number", "here": 1}], "method": {"slab": "The slab was cut from the bulk crystal, with 4 trilayers, of which the lowest 2 are held. Some of the top layer's O were each exchanged for two F, at places that were sought with the learned potential PET-MAD and ranked in r²SCAN+rVV10. Its back has the same ending, which is held too. For this record DFT relaxed all but the 78 held atoms of the slab's 156 (Sn₄₈O₈₄F₂₄), in a periodic cell of 11.71 by 11.71 Å at 70° (1.29 nm²) that is 35 Å high.", "dft": "Plane-wave PAW DFT in our DFT code, with a cutoff of 570 eV (around which the plane waves fade out), the Γ point alone, Gaussian smearing of 0.02 eV and a dipole correction. Each gas is one molecule in a box, at the same cutoff. Structures were converged on r²SCAN+rVV10's own forces, to 0.03 eV/Å unless a doubt says otherwise, by our optimiser, in which a learned potential only chooses the next point. Each energy is then a single point with a search for lower electronic states, magnetic ones included. The values in HSE06-D3(BJ), rev-vdW-DF2, RPBE and ωB97M-V are such single points on r²SCAN+rVV10's structures, and not those methods' own minima or saddles. RPBE has no dispersion term, so can put a state that dispersion binds, as it does a large adsorbed molecule, far too high.", "search": "Each changed surface was searched with the potential PET-MAD-S 1.6, learned from r²SCAN without spin, with D3(BJ) added, in 768 relaxations from random starts, short hot dynamics, ligands placed anew and hops of anions. Only forms in which every ligand is whole and bonded to the reacting atom, and no other metal atom has moved by over 1.6 Å, were counted. Those counts include a deeper search, from new starts and with more moves of anions, for the surface without its Sn atom and 4 F. The vacancy was also searched without the limit on moves, which gained 0.1 eV at most. Molecules' shapes and spins were searched with the learned potential OrbMol-v2. DFT relaxed the lowest one or few of each, and its own lowest is given. A lower form may exist."}, "known_errors": ["This sort of step hasn't been checked against measurements on surfaces.", "A search with twice the effort and another seed led DFT to a form of one of the changed surfaces over 0.1 eV lower in 11 of 46 repeated cases (by up to 1.33 eV). Those repeats were made without any deeper search. On halides, slabs with 1.5 to 2.1 times the atoms changed 12 cases' energies by 0.076 eV on average (2.1% of their mean size), and by at most 0.22. VASP, on the same structures and where it found the same total moments, changed 26 cases' energies by 0.035 eV on average (1.3% of their mean size), and by at most 0.18. A finer k-mesh changed 24 cases' energies by 0.007 eV on average (0.2% of their mean size), and by at most 0.08.", "With two or more ligands on the atom, one search alone can miss a far lower form. ", "Molecules and crystals passed our check of the changes between like cases, against measured or tabulated enthalpies, which include the vibrations that these energies lack. r²SCAN+rVV10's mean errors, with their shares of the enthalpies' mean size, were 0.17 eV (5%) for 19 sublimations of halides, 0.10 eV (9%) for 13 gaseous dimers and adducts, 0.31 eV (33%) for 9 gas reactions that each exchange two to four F for Cl (half of it from InF₃ alone) and 0.33 eV (35%) for 4 reactions that form gaseous acetylacetonates. In the first two groups its values mostly lie above the enthalpies. On r²SCAN+rVV10's structures the four shares were 4, 8, 50 and 52% in HSE06-D3(BJ); 11, 10, 39 and 46% in rev-vdW-DF2; 43, 42, 41 and 53% in RPBE; 4, 5, 35 and 24% in ωB97M-V.", "Energies are electronic ones, extrapolated to no smearing, with no zero-point, thermal or entropy terms and no spin–orbit coupling. They hold for this slab and coverage, and the slab's size wasn't varied for this case.", "These are differences between minima. No barrier was calculated, nor any decomposition of the ligands, and each gas is the one written molecule, though some would condense or form larger ones."], "doubts": ["Binding on this face changes with the number of layers. On the bare slab, split water is bound about 0.1 eV (6%) more weakly than with five or six."], "values": [{"quantity": "energy for the atom to leave as its plain halide", "definition": "[the starting surface] → [the surface without its Sn atom and 4 F] + SnF₄", "eV": {"r²SCAN+rVV10": 5.96, "HSE06-D3(BJ)": 5.73, "rev-vdW-DF2": 4.69, "RPBE": 2.67, "ωB97M-V": 5.98}, "agreement": "The 4 methods with dispersion agree on the sign, and span 1.29 eV, or 22% of r²SCAN+rVV10's value. RPBE, without dispersion, has the same sign as r²SCAN+rVV10."}, {"quantity": "energy of the whole removal from this site", "definition": "[the starting surface] + CH₃CN → [the surface without its Sn atom and 4 F] + SnF₄(CH₃CN)", "eV": {"r²SCAN+rVV10": 5.08, "HSE06-D3(BJ)": 4.96, "rev-vdW-DF2": 3.97, "RPBE": 2.2, "ωB97M-V": 5.18}, "agreement": "The 4 methods with dispersion agree on the sign, and span 1.21 eV, or 24% of r²SCAN+rVV10's value. RPBE, without dispersion, has the same sign as r²SCAN+rVV10."}], "notes": ["In 144 relaxations, from the site as it was prepared, the potential found no minimum for the Sn atom with 1 CH₃CN on it, or for a state on the way to it. Most often a ligand was no longer bonded to the reacting atom. So the values that need it aren't given."], "states": {"about": "All of these are r²SCAN+rVV10's, unless a key names another method. An atom's number is its place in the cell, and a bonded neighbour is any atom within about 1.3 times the sum of the covalent radii. A slab's gap and edges are those of the whole thin slab at its k-points, surface states and underside included, so they aren't the material's own. Where a molecule has no bound empty level, its LUMO is a state of its box. The dipole is the whole cell's, and is positive where its positive end is on top. Numbers differ from state to state. Positions are those of the reacting atom, its ligands and their bonded neighbours, or of the atoms around a vacancy, with the vacuum along +z.", "each": [{"state": "the starting surface", "formula": "Sn₄₈O₈₄F₂₄", "bonded_neighbours_Å": {"Sn139": "F151 1.90, O109 2.09, O123 2.09, O131 2.09, O127 2.09, O121 2.09"}, "bonds_that_tie_it_to_the_surface_Å": {"Sn139": [2.09, 2.09, 2.09, 2.09, 2.09]}, "bader_charges_e": {"Sn139": 2.65}, "gap_eV": {"r²SCAN+rVV10": 2.17, "HSE06-D3(BJ)": 3.29}, "band_edges_from_the_vacuum_eV": {"r²SCAN+rVV10": {"highest_filled": -9.93, "lowest_empty": -7.76}, "HSE06-D3(BJ)": {"highest_filled": -10.93, "lowest_empty": -7.64}}, "dipole_e_Å": -0.01, "positions_Å": "O109 7.16 0.92 16.07; O121 9.24 0.74 18.04; O123 6.62 -1.09 18.04; O127 5.08 1.10 18.04; O131 7.70 2.94 18.04; Sn139 7.16 0.92 18.15; F151 7.16 0.92 20.05"}, {"state": "CH₃CN", "formula": "C₂H₃N", "bader_charges_e": {"N1": -1.26}}, {"state": "the surface without its Sn atom and 4 F", "formula": "Sn₄₇O₈₄F₂₀", "other_starts_relaxed_by_dft_lie_higher_by_eV": [0.21, 0.46], "bonded_neighbours_Å": {"O109": "Sn85 1.97, Sn90 1.98", "O121": "Sn135 1.94, Sn143 1.95", "O131": "Sn136 1.94, Sn143 1.95", "O123": "Sn139 1.95, Sn133 1.95", "O127": "Sn139 1.95, Sn134 1.95", "Sn139": "O123 1.95, O127 1.95, O110 2.01, O126 2.16, O129 2.16", "Sn143": "O131 1.95, O121 1.95, O111 2.01, O122 2.11, O132 2.11", "Sn133": "O123 1.95, O128 2.04, O117 2.05, O115 2.06, F144 2.09, F149 2.15"}, "gap_eV": {"r²SCAN+rVV10": 1.68, "HSE06-D3(BJ)": 2.74}, "dipole_e_Å": 1.01, "positions_Å": "O109 7.17 0.92 16.01; O121 9.44 0.78 18.42; O123 6.51 -1.29 18.44; O127 4.86 1.07 18.44; O131 7.81 3.11 18.42; Sn133 7.75 -2.73 18.02; Sn139 4.66 -0.83 18.03; Sn143 9.67 2.67 18.02"}, {"state": "SnF₄(CH₃CN)", "formula": "SnC₂H₃NF₄", "bonded_neighbours_Å": {"Sn1": "F4 1.90, F5 1.90, F2 1.90, F3 1.90, N6 2.29"}, "bader_charges_e": {"Sn1": 2.74, "F2": -0.71, "F3": -0.71, "F4": -0.71, "F5": -0.71, "N6": -1.35}, "homo_lumo_gap_eV": {"r²SCAN+rVV10": 6.52, "HSE06-D3(BJ)": 8.01}, "positions_Å": "Sn1 7.49 7.59 7.63; F2 8.67 6.51 6.60; F3 6.07 6.34 7.82; F4 7.89 7.84 9.47; F5 6.53 8.97 6.74; N6 9.20 9.09 7.40; C7 10.06 9.84 7.27; C8 11.14 10.78 7.10; H9 11.94 10.32 6.52; H10 10.77 11.66 6.58; H11 11.52 11.07 8.08"}, {"state": "SnF₄", "formula": "SnF₄", "bonded_neighbours_Å": {"Sn1": "F5 1.88, F4 1.88, F2 1.88, F3 1.88"}, "bader_charges_e": {"Sn1": 2.72, "F5": -0.68}}]}, "run_times": ["r²SCAN+rVV10 relaxation in our DFT code, with the learned potential PET-MAD choosing the steps, 6 runs (151 to 156 atoms): 72 to 251 s each on 16 vCPUs (AMD EPYC, Intel Xeon).", "r²SCAN+rVV10 single point in our DFT code, with a search for lower electronic states, 6 runs (151 to 156 atoms): 98 to 173 s each on 16 vCPUs (AMD EPYC).", "search for low forms with the learned potential PET-MAD and D3(BJ), 5 runs (151 to 156 atoms): 1,356 to 5,797 s each on 16 vCPUs (AMD EPYC, Intel Xeon).", "search for low forms with the learned potential PET-MAD and D3(BJ) (156 atoms): 2,001 s on 32 vCPUs (Intel Xeon).", "rev-vdW-DF2 single point in our DFT code, with a search for lower electronic states, 3 runs (151 to 156 atoms): 67 to 197 s each on 16 vCPUs (AMD EPYC, Intel Xeon).", "RPBE single point in our DFT code, with a search for lower electronic states, 3 runs (151 to 156 atoms): 55 to 121 s each on 16 vCPUs (AMD EPYC, Intel Xeon).", "HSE06-D3(BJ) single point in our DFT code, with a search for lower electronic states (156 atoms): 15 s on one H200.", "ωB97M-V single point in our DFT code, with a search for lower electronic states (156 atoms): 35 s on one H200.", "search for a molecule's low forms with the learned potential OrbMol-v2, 3 runs (5 to 11 atoms): 13 to 19 s each on 8 vCPUs (AMD EPYC, Intel Xeon).", "r²SCAN+rVV10 relaxation of a molecule in our DFT code, with the learned potential OrbMol-v2 choosing the steps, 3 runs (5 to 11 atoms): 15 to 26 s each on 16 vCPUs (AMD EPYC).", "r²SCAN+rVV10 single point of a molecule in our DFT code, with a search for lower electronic states, 3 runs (5 to 11 atoms): 35 to 96 s each on 8 vCPUs (AMD EPYC, AMD EPYC 9755, Intel Xeon).", "rev-vdW-DF2 single point of a molecule in our DFT code, with a search for lower electronic states, 3 runs (5 to 11 atoms): 20 to 36 s each on 8 vCPUs (AMD EPYC).", "RPBE single point of a molecule in our DFT code, with a search for lower electronic states, 3 runs (5 to 11 atoms): 10 to 36 s each on 8 vCPUs (AMD EPYC, AMD EPYC 9755).", "HSE06-D3(BJ) single point of a molecule in our DFT code, with a search for lower electronic states (6 atoms): 26 s on 8 vCPUs (AMD EPYC).", "a run of our DFT code that needed more memory (6 atoms): 226 s on 8 vCPUs (Intel Xeon).", "ωB97M-V single point of a molecule in our DFT code, with a search for lower electronic states (6 atoms): 77 s on 16 vCPUs (AMD EPYC).", "HSE06-D3(BJ) single point in our DFT code, with a search for lower electronic states, 2 runs (151 atoms): 732 to 964 s each on 16 vCPUs (AMD EPYC, Intel Xeon).", "ωB97M-V single point in our DFT code, with a search for lower electronic states, 2 runs (151 atoms): 1,204 to 1,850 s each on 16 vCPUs (AMD EPYC, Intel Xeon).", "HSE06-D3(BJ) single point of a molecule in our DFT code, with a search for lower electronic states (11 atoms): 11 s on one H100.", "ωB97M-V single point of a molecule in our DFT code, with a search for lower electronic states (11 atoms): 18 s on one H100.", "HSE06-D3(BJ) single point of a molecule in our DFT code, with a search for lower electronic states (5 atoms): 10 s on one H200.", "ωB97M-V single point of a molecule in our DFT code, with a search for lower electronic states (5 atoms): 13 s on one H200."]}